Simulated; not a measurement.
{"formula": "VCoPd", "space_group": "C2/m", "property": "Bader charges", "method": {"name": "r²SCAN, with Bader's analysis of the density", "program": "our DFT code", "known_error": "In our tests on over 100 crystals, our DFT code's and VASP's mean charges of an element differed by 0.01 e in the median, and by about 0.3 e at most, in perchlorates, where our DFT code's match a calculation with all the electrons."}, "notes": ["A Bader charge is not an oxidation state: in a salt it's usually smaller, and in an alloy it also counts how the atoms share the space.", "Our own script averages the atoms' charges, and gives any maximum of the density on a bond between two like atoms of a non-metal or metalloid to those atoms.", "Electrons between the atoms, as in an electride, count as an atom's unless the density has a maximum there.", "The remaining notes are on the crystal's structure and ground state.", "r²SCAN puts the magnetic metals Cr, Fe and Co too low in energy beside many of their compounds, so one that has been made can seem unstable, most of all where that element is among its competing phases.", "r²SCAN can give a metal moments that are too large, or that the real one lacks, and can choose the wrong order."], "values": {"mean_charges_e": {"V": 1.11, "Co": -0.39, "Pd": -0.72}, "mean_basin_volumes_Å3": {"V": 9.7, "Co": 12.3, "Pd": 16.7}}, "structure": {"cell": {"a": 8.938, "b": 2.851, "c": 6.475, "beta": 110.31}, "sites": [["V", "4i", 0.0208, 0, 0.2396], ["Co", "4i", 0.3471, 0, 0.9603], ["Pd", "4i", 0.3337, 0, 0.3895]], "relaxed_in": "r²SCAN", "starting_structure": "a calculated one from the Alexandria database"}, "ground_state": {"method": "r²SCAN", "program": "our DFT code", "energy_above_hull_meV_per_atom": 45, "magnetic_order": "antiferromagnetic"}, "run_times": {"this_property": ["Our DFT code, r²SCAN single point with Bader charges (12 atoms, 600 k-points, spin-polarised): 2.5 min on 16 vCPUs (Intel Xeon)."]}}